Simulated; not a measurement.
{"formula": "Nb2RuPtSn2", "space_group": "I-42d", "property": "orbital make-up of the electronic states", "method": {"name": "r²SCAN, with Löwdin's projections of the states", "program": "our DFT code", "known_error": "In our tests on 61 crystals, our DFT code and VASP agreed within 0.05 eV on a centre and 1 point on a share nine times in ten, but another choice of orbitals often changes a share by 10 to 60% of itself, and typically moves a centre by 0.1 eV, or by 0.3 for an early metal's d and 0.7 for a metal's p."}, "notes": ["Our DFT code projects the states on free atoms' orbitals, made orthogonal by Löwdin's method, and our own script averages over energy, so counts and shares are approximate.", "A shell's centre is the mean energy of the middle 80% of its filled states, over all its element's atoms, and its marks are the means around their 10% and 90% points. Its count includes its share of the bonds, so a formally empty shell has one too.", "Energies are from the valence-band top, and states are counted down to −12 eV, or −17 for Nb 4d, Sn 5s and Sn 5p. A shell may have gaps between its marks, so its centre is a mean and needn't be a level. Weight in a distant band can pull a mark far out, and the centre too.", "The shares of the highest filled and the lowest empty state are means over any states that are degenerate with them. Those within 0.3 eV can differ, since a flatter band nearby can outweigh that state.", "The rest of the states lies in shells that aren't named, such as most elements' outer s, or in no orbital, as between the atoms. Most metals' empty p shells aren't projected on, so their neighbours' counts and shares take in part of that weight.", "These states are calculated without spin–orbit coupling, which would split Pt 5d and Sn 5p.", "The remaining notes are on the crystal's structure and ground state.", "In an intermetallic compound, boride, carbide or silicide of a transition metal, the gap in r²SCAN can be too wide as well as too narrow."], "structure": {"cell": {"a": 6.215, "c": 12.394}, "sites": [["Nb", "8d", 0.241, 0.25, 0.125], ["Ru", "4a", 0, 0, 0], ["Pt", "4b", 0, 0, 0.5], ["Sn", "8d", 0.7531, 0.25, 0.125]], "relaxed_in": "r²SCAN", "starting_structure": "a calculated one from the Open Quantum Materials Database"}, "values": {"filled_shells": {"Nb 4d": {"electrons_per_atom": 4.1, "centre_eV": -1.96, "lower_mark_eV": -5.2, "upper_mark_eV": -0.4}, "Ru 4d": {"electrons_per_atom": 7.4, "centre_eV": -2.19, "lower_mark_eV": -3.8, "upper_mark_eV": -0.7}, "Pt 5d": {"electrons_per_atom": 8.8, "centre_eV": -4.11, "lower_mark_eV": -5.2, "upper_mark_eV": -2.4}, "Sn 5s": {"electrons_per_atom": 1.3, "centre_eV": -7.69, "lower_mark_eV": -8.9, "upper_mark_eV": -3.0}, "Sn 5p": {"electrons_per_atom": 2.9, "centre_eV": -2.72, "lower_mark_eV": -5.1, "upper_mark_eV": -0.5}}, "shares_within_0.3_eV_of_the_valence_band_top_percent": {"Nb 4d": 38, "Ru 4d": 30, "Sn 5p": 22, "Pt 5d": 3, "the rest": 6}, "shares_within_0.3_eV_of_the_conduction_band_bottom_percent": {"Nb 4d": 90, "Sn 5p": 5, "Pt 5d": 2, "Ru 4d": 1, "the rest": 2}, "shares_of_the_highest_filled_state_percent": {"Ru 4d": 41, "Nb 4d": 34, "Sn 5p": 12, "Pt 5d": 4, "Sn 5s": 1, "the rest": 8}, "shares_of_the_lowest_empty_state_percent": {"Nb 4d": 99, "the rest": 1}}, "ground_state": {"method": "r²SCAN", "program": "our DFT code", "energy_above_hull_meV_per_atom": 0, "magnetic_order": "none"}, "run_times": {"this_property": ["Our DFT code, r²SCAN single point with density of states (12 atoms, 6×6×6 k-mesh, 10×10×10 k-mesh for the density of states): 37 s on 16 vCPUs (AMD EPYC)."]}}